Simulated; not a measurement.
{"formula": "BaBiBO4", "space_group": "P2_1/m", "property": "refractive index and optical absorption", "method": {"name": "r²SCAN by independent particles, moved to HSE06's gap, without excitons, local fields, phonons or spin–orbit coupling", "program": "dft", "known_error": "In our tests on 54 crystals with direct gaps over 1.2 eV, it missed the refractive index measured below the gap by 3% on average, while Abbe numbers were about a quarter too high, and absorption near the edge was often only half the measured."}, "notes": ["If p, d or f levels of Bi form a band edge, spin–orbit coupling mixes them, which can brighten a weak or forbidden transition, though not one that parity forbids, and can shrink the spread between polarisations.", "The onsets share the error of HSE06's gap. In our tests on 56 compounds of Tl, Pb or Bi, HSE06 without spin–orbit coupling missed the measured gap by 0.5 eV on average, and was usually too wide.", "Coordinates of k are in the reciprocal axes of the conventional cell.", "The remaining notes are on the crystal's structure and ground state.", "With spin–orbit coupling a gap in r²SCAN is usually too narrow, so it needn't be nearer the real one than the gap without."], "caution": "Some of these results are doubtful; see the notes after them.", "values": {"refractive_index_at_long_wavelengths": 2.0, "electronic_permittivity": 4.01, "refractive_index_at_589_nm": 2.05, "refractive_index_at_589_nm_by_polarisation": {"at 16° from c": 2.03, "along b": 2.06, "at 39° from a": 2.08}, "birefringence_at_long_wavelengths": 0.041, "birefringence_at_589_nm": 0.048, "abbe_number": 27, "onset_of_direct_absorption_at_1_per_μm_eV": 3.87, "onset_above_band_gap_eV": 0.11, "onset_of_direct_absorption_at_10_per_μm_eV": 4.77, "direct_absorption_at_589_nm_per_μm": 0, "efficiency_of_an_ideal_solar_cell_0.5_μm_thick_by_direct_absorption_percent": 0.1}, "structure": {"cell": {"a": 5.831, "b": 5.291, "c": 7.359, "beta": 112.97}, "sites": [["Ba", "2e", 0.2058, 0.25, 0.4595], ["Bi", "2e", 0.2712, 0.25, 1.0064], ["B", "2e", 0.7541, 0.25, 0.7962], ["O", "2e", 0.9109, 0.25, 0.0194], ["O", "2e", 0.921, 0.25, 0.6873], ["O", "4f", 0.4053, 0.522, 0.2509]], "relaxed_in": "r²SCAN", "starting_structure": "a calculated one from the Alexandria database"}, "ground_state": {"method": "r²SCAN", "program": "dft", "energy_above_hull_meV_per_atom": 79, "magnetic_order": "none"}, "notes_on_the_results": {"notes": ["Every transition is moved up by 0.72 eV, which makes the least direct gap 3.86 eV, as in HSE06. The band gap in HSE06 is 3.76 eV, and without phonons nothing is absorbed between the two.", "The transition across r²SCAN's least direct gap, at a point near k = (0.5, 0.33, −0.49), is weak: its Kane energy 2|p|²/m is 0.29 eV, as a mean over polarisations. The first transition at that point whose mean Kane energy is 1 eV or more lies 1.26 eV higher.", "Some polarisation reaches 1 per μm at 3.86 eV, and at 4.50 eV all of them do, a spread of 0.65 eV. The first polarisation lies along a and the last at 6° from c, 73° apart.", "Up to 11 eV, the mean ε₂, smoothed by 0.1 eV, has a peak of 5.8 at 7.0 eV.", "Spin–orbit coupling, which is left out, narrows the least direct gap by 0.20 eV, and may move the onsets by as much.", "The remaining notes are on the crystal's structure and ground state.", "The crystal lies 79 meV per atom above another structure of this formula, one from the Materials Project in space group Pnma.", "Without spin–orbit coupling, a wide gap in r²SCAN of an oxide of Bi is typically within about 10% of the measured edge of absorption."]}, "run_times": {"this_property": ["HSE06 single point with band energies (14 atoms, 24 k-points, bands at 7 k-points): 12 s on 16 vCPUs (AMD EPYC).", "r²SCAN single point with independent-particle optics (14 atoms, 72 k-points, 36-point k-mesh for the optics, 107 bands, k·p interpolation between the k-points): 46 s on 4 vCPUs (Intel Xeon).", "r²SCAN single point with independent-particle optics (14 atoms, 72 k-points, 1 k-point for the optics, 33 empty bands): 20 s on 4 vCPUs (Intel Xeon).", "Together these used 7.6 vCPU-minutes."]}}